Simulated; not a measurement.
{"formula": "Fe3RhPt4", "space_group": "Pmma", "property": "electric field gradients and quadrupole couplings", "method": {"name": "r²SCAN", "program": "dft", "known_error": "These runs use the DFT code's usual PAW data, as the ground state did."}, "notes": ["The gradients are for atoms at rest. Vzz is the tensor's principal value of largest size. A site's number counts its element's sites in the structure's order.", "Spin–orbit coupling is left out, which can move the gradients at and beside Pt. In our tests it moved some heavy elements' by next to nothing, and Bi's in Bi₂Se₃ by over half.", "The gradients are those of the magnetic state, whose order, uneven filling of the orbitals or slight distortion can give a site a gradient or an asymmetry that the structure's symmetry forbids. Where it makes a site's atoms differ, the largest is given.", "The remaining notes are on the crystal's structure and ground state.", "r²SCAN puts the magnetic metals Cr, Fe and Co too low in energy beside many of their compounds, so one that has been made can seem unstable, most of all where that element is among its competing phases.", "r²SCAN can give a metal moments that are too large, or that the real one lacks, and can choose the wrong order."], "caution": "Some of these results are doubtful; see the notes after them.", "values": {"sites": {"Fe1": {"Vzz_1e21_V_per_m2": -2.97, "asymmetry": 0.33}, "Fe2": {"Vzz_1e21_V_per_m2": -2.68, "asymmetry": 0.64}, "Fe3": {"Vzz_1e21_V_per_m2": -1.84, "asymmetry": 0.49}, "Rh": {"Vzz_1e21_V_per_m2": -3.12, "asymmetry": 0.49}, "Pt1": {"Vzz_1e21_V_per_m2": 3.77, "asymmetry": 0.3, "Vzz_axis": "at 90° to its shortest bond (to Pt)"}, "Pt2": {"Vzz_1e21_V_per_m2": 1.9, "asymmetry": 0.44, "Vzz_axis": "along c"}}}, "structure": {"cell": {"a": 8.839, "b": 5.429, "c": 4.7}, "sites": [["Fe", "2a", 0, 0, 0], ["Fe", "2e", 0.25, 0, 0.3297], ["Fe", "2f", 0.25, 0.5, 0.3257], ["Rh", "2b", 0, 0.5, 0], ["Pt", "4h", 0, 0.2479, 0.5], ["Pt", "4k", 0.25, 0.2512, 0.8393]], "relaxed_in": "r²SCAN", "starting_structure": "a calculated one from the Alexandria database"}, "ground_state": {"method": "r²SCAN", "program": "dft", "energy_above_hull_meV_per_atom": 28, "magnetic_order": "ferromagnetic"}, "notes_on_the_results": {"notes": ["At Pt1, a coarser mesh of k-points changes the gradient by 5%.", "By Löwdin's projections in the DFT code, Pt1's d orbitals hold 9.02 electrons, and dxy + dx²−y² − (dxz + dyz)/2 − dz² is −0.06, with z along the axis of Vzz; Pt2's d orbitals hold 9.01 electrons, and dxy + dx²−y² − (dxz + dyz)/2 − dz² is −0.06, with z along the axis of Vzz. These counts move charge from anions to cations, so they compare only between sites with like neighbours, and to about 0.03 electron. A positive imbalance makes Vzz more positive, but uneven p orbitals, which aren't counted, often outweigh it.", "The gradient at Pt1 and Pt2 is what is left of large parts that cancel.", "At Fe1, Fe2, Fe3 and Rh, a coarser mesh of k-points may change the gradient by up to a quarter, or by 0.04 × 10²¹ V/m² where it is small.", "We haven't compared a gradient at Pt1 and Pt2 with measurement, so the known error doesn't cover it."]}, "run_times": {"this_property": ["r²SCAN single point with electric field gradients (16 atoms, 840 k-points, spin-polarised): 3.3 min on 16 vCPUs (Intel Xeon).", "r²SCAN single point with electric field gradients on a coarser k-mesh as a check (16 atoms, 392 k-points, spin-polarised): 47 s on 16 vCPUs (Intel Xeon).", "r²SCAN single point (16 atoms, 392 k-points, spin-polarised): 74 s on 16 vCPUs (AMD EPYC).", "Together these used 86 vCPU-minutes."]}}